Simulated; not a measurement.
{"formula": "Cu3N", "space_group": "Pm-3m", "property": "the optical frequencies, with the atoms that move in each", "method": {"name": "lattice dynamics at Γ, starting from the crystal as relaxed in HSEsol", "program": "our DFT code", "run_in": "HSEsol", "as_run": ["Our DFT code calculated the vibrations at Γ by perturbation theory in HSEsol, for the relaxed crystal."], "in_general": "The harmonic frequencies at the zone centre of the primitive cell are calculated in the ground state's own method and magnetic order, for a metal or an insulator. They leave out the longitudinal shift, anharmonicity and the rest of the zone, so they can't show that a crystal is stable. Against 15 or more crystals' measurements, r²SCAN's and HSE06's highest frequency was typically 2 or 3% off, more if soft. Our DFT code gives the force constants, or VASP the forces on displaced atoms, from which our own scripts take them. The scripts impose the crystal's symmetry and the acoustic sum rule, and find the modes."}, "notes": ["Our DFT code calculated the vibrations at Γ by perturbation theory in HSEsol, for the relaxed crystal."], "values": {"lowest_optical_vibration_at_Γ_in_cm⁻¹": 108, "highest_vibration_at_Γ_without_the_longitudinal_shift_in_cm⁻¹": 692}, "structure": {"cell": {"a": 3.775}, "sites": [["Cu", "3c", 0, 0.5, 0.5], ["N", "1b", 0.5, 0.5, 0.5]], "relaxed_in": "HSEsol", "starting_structure": "a measured one from the Crystallography Open Database"}, "notes_on_the_results": {"notes": ["Optical vibrations at Γ in cm⁻¹, each with the element that has the largest share of its kinetic energy: 108 (×3, 100% Cu), 179 (×3, 90% Cu), 692 (×3, 84% N). In a polar crystal these are the transverse frequencies.", "Each element's frequency in cm⁻¹, if one of its atoms moved in every primitive cell, all in step, with the other atoms held, as a root mean square over sites and directions: Cu 199 and N 635. That leaves out the forces between an atom and its own copies, the nearest 3.8 Å away, so an atom that moved alone could be far faster. The root mean square of all the frequencies at Γ, with the three acoustic ones as zero, is 361 cm⁻¹."]}, "run_times": {"this_calculation": ["Our DFT code, HSEsol DFPT Γ-point phonons with their ground state (4 atoms, 686 k-points): 2.9 min on 16 vCPUs (AMD EPYC)."]}}